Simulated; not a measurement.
{"formula": "InGa2Al2", "space_group": "P4/mbm", "property": "Bader charges", "method": {"name": "r²SCAN, with Bader's analysis of the density", "program": "our DFT code", "known_error": "In our tests on over 100 crystals, our DFT code's and VASP's mean charges of an element differed by 0.01 e in the median, and by about 0.3 e at most, in perchlorates, where our DFT code's match a calculation with all the electrons."}, "notes": ["A Bader charge is not an oxidation state: in a salt it's usually smaller, and in an alloy it also counts how the atoms share the space.", "Our own script averages the atoms' charges, and gives any maximum of the density on a bond between two like atoms of a non-metal or metalloid to those atoms.", "Electrons between the atoms, as in an electride, count as an atom's unless the density has a maximum there."], "values": {"mean_charges_e": {"In": 0.11, "Ga": -0.64, "Al": 0.58}, "mean_basin_volumes_Å3": {"In": 23.2, "Ga": 21.0, "Al": 14.8}}, "structure": {"cell": {"a": 8.075, "c": 2.908}, "sites": [["In", "2a", 0, 0, 0], ["Ga", "4h", 0.1638, 0.6638, 0.5], ["Al", "4g", 0.3692, 0.8692, 0]], "relaxed_in": "r²SCAN", "starting_structure": "a calculated one from the Alexandria database"}, "ground_state": {"method": "r²SCAN", "program": "our DFT code", "energy_above_hull_meV_per_atom": 110, "magnetic_order": "none"}, "run_times": {"this_property": ["Our DFT code, r²SCAN single point with Bader charges (10 atoms, 450 k-points): 41 s on 4 vCPUs (Intel Xeon)."]}}